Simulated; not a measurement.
{"film": "amorphous La₂Si₂O₇", "guest": "Os", "charge": "+2", "method": "Plane-wave PAW DFT in our DFT code, at Γ, in fixed periodic cells with one added atom of the guest. Many starts were proposed by a learned potential, and r²SCAN found every structure here, with a cutoff of 330 eV, coarse grids and a held total spin. Energies are single points at those structures, with a free spin and the program's search for lower electronic states, in r²SCAN, r²SCAN+rVV10 and PBEsol at 570 eV, and in HSE06 and DD-PBE0 at 510 eV. (The cutoffs are smooth, and the program's warnings quote their upper ends, 10% higher.) Another method may prefer another site, spin or path than r²SCAN's. DD-PBE0 is PBE0 with 1/ε∞ of exact exchange, here 0.31. A full shell with a wide gap was tested for a magnetic state only in r²SCAN. There is no spin–orbit coupling, and no thermal or zero-point term. A cell's highest filled and lowest empty Kohn–Sham levels are given where they lie at the guest, shifted for its images, which can put them outside the gap.", "cells": "The film is modelled by 6 periodic cells, with no surface, which were chosen from 8 for a low energy, a wide gap and few dangling bonds. First the learned potential PET-MAD-S 1.6 quenched them from the melt at a median rate of about 70 K/ps, with springs to keep hot anions from pairing. r²SCAN, in an earlier build of our DFT code, then aged each by keeping whichever of over 100 local disturbances lowered it, and r²SCAN+rVV10 relaxed it to zero stress. This record uses 2 of them.", "check_against_measurements": "This film and charge haven't been checked. In the method's main check, which it missed, singly charged ions' barriers in SiO₂ and As₂Se₃ were about a quarter too low. Six looser comparisons were from 56% too low to 31% too high, and four disputed or doubtful measurements were missed by factors of 2 to 9.", "known_errors": "Cells' barriers scatter by a median 21% of their mean. A missed chain leaves a barrier too high, and a missed site too low. Searched twice as hard from another seed, 11 barriers under 2.8 eV moved by a mean of 7% (37% at worst). Higher ones are usually too high: 11 moved by a mean of 12% (39% at worst), mostly downwards. The RPA, at r²SCAN's structures, differed from 113 full shells' barriers by a mean of 4%, and VASP's r²SCAN from 14 barriers by 1%. In cells four times as large, 9 barriers at charge +1 moved by a mean of 1.4%, and 3 other saddles weren't found again. Real films have rarer and deeper traps, and other defects, than a few small cells do.", "film_alone": {"atoms_in_a_cell": {"La": 20, "O": 70, "Si": 20}, "density_g_per_cm3": 4.71, "r²SCAN_permittivity_at_Γ_as_a_median_of_three_cells": {"static": 13.55, "optical": 3.24}, "gap_at_Γ_eV": {"r²SCAN": 4.78, "r²SCAN+rVV10": 4.72, "PBEsol": 4.19, "HSE06": 6.01, "DD-PBE0": 7.32}}, "definitions": "A cell's barrier is the highest top on the lowest chain of hops found that takes the guest from its lowest site to a site at least 10 Å away, and counts from the lowest site. The search, in r²SCAN, pulled the guest from the low sites in many directions, ran elastic bands between some of them, converged the saddles that mattered, and relaxed to both sides of each. The other methods were run only at the first site and r²SCAN's one or two highest tops, so they can miss their own highest. It's that atom's own barrier, with no field and no other defect. The charge is the whole cell's, and the barrier has no correction for its images. The film's strain energy is that of its atoms as they stand, with the guest taken away, over the untouched film. Its lasting change compares the last site with the first, each emptied and relaxed. Two of the film's atoms count as bonded up to 0.33 Å over their covalent radii's sum, unless both are Si, Ge, B or P and they share two or more N, O or C neighbours. A bond is listed as broken or made only if their distance also changes by over 0.5 Å, and a metal's contacts with metals, Si or Ge aren't listed.", "this_charge's_mean_energy_over_the_stablest_at_mid-gap_eV": {"r²SCAN": 0.0, "HSE06": 0.1}, "mean_barrier_eV": {"r²SCAN": 3.31, "r²SCAN+rVV10": 3.32, "PBEsol": 3.17, "HSE06": 3.38, "DD-PBE0": 3.44}, "methods_spread_percent_of_r²SCAN's": 8, "methods_agree_on_the_cells'_order": true, "rates": {"about": "log₁₀ of the rate a second of such a move, from each method's mean barrier, with an assumed prefactor of 10¹³ a second, no field, and the film and the charge unchanged. An error of 0.2 eV is 1.5 powers of ten at 400 °C.", "100 °C": {"r²SCAN": -31.7, "r²SCAN+rVV10": -31.8, "PBEsol": -29.8, "HSE06": -32.7, "DD-PBE0": -33.5, "r²SCAN's_slowest_and_fastest_cells": [-38.9, -24.5]}, "400 °C": {"r²SCAN": -11.8, "r²SCAN+rVV10": -11.9, "PBEsol": -10.7, "HSE06": -12.3, "DD-PBE0": -12.8, "r²SCAN's_slowest_and_fastest_cells": [-15.8, -7.8]}}, "by_cell": {"cell 1": {"search": "20 paths that a learned potential proposed, 794 pulls (84 of them drawing together atoms of the film that had lost a bond) and 38 bands met 609 sites and 110 converged saddles, in 48,060 force calls, of which the last 1,215 gained little or nothing. It had gone on from a lower site that was found after it first ended.", "barrier_eV": {"r²SCAN": 3.84, "r²SCAN+rVV10": 3.85, "PBEsol": 3.55, "HSE06": 4.06, "DD-PBE0": 4.2}, "r²SCAN": {"lowest_site": {"film's_bonds_changed": {"broken": {"La–O": 43, "Si–O": 2}, "made": {"La–O": 41, "Si–O": 2}}, "neighbours_Å": "O 1.88, O 2.06, O 2.08, O 2.10", "guest's_Bader_charge_e": 1.07, "cell's_moment_μB": 2.0, "guest's_Hirshfeld_moment_μB": 1.52, "highest_filled_level": {"over_the_film's_valence_edge_eV": 2.37, "share_on_the_guest": 0.77}, "lowest_empty_level": {"over_the_film's_valence_edge_eV": 3.9, "share_on_the_guest": 0.61}, "film's_strain_energy_eV": 3.92, "atoms_within_3.6_Å_of_the_guest_xyz": "O 0.12 0.73 -1.73; O 0.03 -1.08 1.76; O 1.90 -0.78 -0.27; O -1.85 0.65 0.75; Si 3.19 0.19 0.08; Si -3.29 0.00 0.43; Si 0.05 -0.46 3.31; O 2.89 1.81 -0.04; O -1.02 -2.89 -1.55; O 0.29 1.12 3.25; La -1.08 2.59 2.01; La -0.63 -1.04 -3.36"}, "highest_top": {"distance_from_the_lowest_site_Å": 8.4, "film's_bonds_changed_since_then": {"broken": {"La–O": 11, "Si–O": 1}, "made": {"La–O": 11, "Si–O": 1}}, "neighbours_Å": "O 1.80, O 1.95, O 2.06, La 2.82, La 2.91", "guest's_Bader_charge_e": 0.92, "cell's_moment_μB": 2.0, "guest's_Hirshfeld_moment_μB": 1.26, "highest_filled_level": {"over_the_film's_valence_edge_eV": 2.06, "share_on_the_guest": 0.51}, "lowest_empty_level": {"over_the_film's_valence_edge_eV": 3.25, "share_on_the_guest": 0.52}, "film's_strain_energy_eV": 7.88, "atoms_within_3.6_Å_of_the_guest_xyz": "O 1.52 -0.36 0.89; O -1.67 0.66 0.76; O 0.83 -0.80 -1.72; La -0.32 -2.76 -0.45; Si -1.27 1.26 2.24; La 1.47 1.86 -1.68; O 0.00 2.27 1.84; O 0.17 -2.53 2.08; O -0.64 0.26 3.36; O -2.16 -2.17 -1.79; O -0.97 2.77 -2.08"}, "hops": [{"top_eV": 3.31, "next_site_eV": 1.83, "neighbours_there_Å": "O 1.86, O 2.04, O 2.10, O 2.11, La 3.37", "guest_moves_Å": 4.2, "film's_largest_move_Å": 2.6, "lesser_sites_passed": 4}, {"top_eV": 3.0, "neighbours_at_the_top_Å": "O 1.83, O 1.93, O 2.07", "next_site_eV": 2.33, "neighbours_there_Å": "O 1.87, O 1.98, O 2.11, O 2.17", "guest_moves_Å": 1.3, "film's_largest_move_Å": 2.1, "lesser_sites_passed": 2}, {"top_eV": 2.7, "next_site_eV": 2.32, "neighbours_there_Å": "O 1.90, O 2.00, O 2.04, O 2.07", "guest_moves_Å": 1.3, "film's_largest_move_Å": 1.0, "lesser_sites_passed": 2}, {"top_eV": 3.15, "neighbours_at_the_top_Å": "O 1.99, O 2.02, O 2.09, O 2.12, Si 2.44, O 2.50", "next_site_eV": 2.43, "neighbours_there_Å": "O 1.88, O 2.02, O 2.03, O 2.06", "guest_moves_Å": 1.3, "film's_largest_move_Å": 1.7, "lesser_sites_passed": 1}, {"top_eV": 3.76, "next_site_eV": 2.56, "neighbours_there_Å": "O 1.86, O 2.08, O 2.08, O 2.11, La 2.83", "guest_moves_Å": 1.7, "film's_largest_move_Å": 2.1, "lesser_sites_passed": 2}, {"top_eV": 3.84, "neighbours_at_the_top_Å": "O 1.80, O 1.95, O 2.06, La 2.82, La 2.91", "next_site_eV": 2.7, "guest_moves_Å": 3.3, "film's_largest_move_Å": 3.4, "lesser_sites_passed": 3}], "film's_bonds_changed_at_the_end": {"broken": {"La–O": 13, "Si–O": 1}, "made": {"La–O": 11, "Si–O": 2}}, "lasting_change_in_the_film_eV": -0.15}}, "cell 2": {"search": "10 paths that a learned potential proposed, 355 pulls and 28 bands met 236 sites and 52 converged saddles, in 18,396 force calls, of which the last 4,004 gained little or nothing.", "barrier_eV": {"r²SCAN": 2.78, "r²SCAN+rVV10": 2.8, "PBEsol": 2.79, "HSE06": 2.7, "DD-PBE0": 2.68}, "r²SCAN": {"lowest_site": {"film's_bonds_changed": {"made": {"La–O": 1}}, "neighbours_Å": "O 1.87, O 2.03, O 2.05, O 2.16", "guest's_Bader_charge_e": 1.03, "cell's_moment_μB": 2.0, "guest's_Hirshfeld_moment_μB": 1.45, "highest_filled_level": {"over_the_film's_valence_edge_eV": 1.4, "share_on_the_guest": 0.7}, "lowest_empty_level": {"over_the_film's_valence_edge_eV": 2.76, "share_on_the_guest": 0.62}, "film's_strain_energy_eV": 3.37}, "highest_top": {"distance_from_the_lowest_site_Å": 5.3, "film's_bonds_changed_since_then": {"broken": {"La–O": 1}}, "neighbours_Å": "O 1.95, O 2.01, O 2.37, O 2.38, O 2.39, Si 2.57", "guest's_Bader_charge_e": 1.09, "cell's_moment_μB": 2.0, "guest's_Hirshfeld_moment_μB": 1.57, "highest_filled_level": {"over_the_film's_valence_edge_eV": 0.89, "share_on_the_guest": 0.77}, "lowest_empty_level": {"over_the_film's_valence_edge_eV": 2.17, "share_on_the_guest": 0.68}, "film's_strain_energy_eV": 2.71}, "hops": [{"neighbours_at_the_top_Å": "O 1.88, O 1.93, O 2.17, La 2.85", "neighbours_there_Å": "O 1.87, O 2.09, O 2.12, O 2.16, La 2.83", "guest_moves_Å": 3.6, "film's_largest_move_Å": 1.3, "lesser_sites_passed": 4}, {"neighbours_at_the_top_Å": "O 1.89, O 2.01, O 2.05, O 2.58, La 2.83", "neighbours_there_Å": "O 1.85, O 1.99, O 2.07, O 2.18, La 2.92", "guest_moves_Å": 1.1, "film's_largest_move_Å": 1.5, "lesser_sites_passed": 3}, {"neighbours_at_the_top_Å": "O 1.95, O 2.01, O 2.37, O 2.38, O 2.39, Si 2.57", "neighbours_there_Å": "O 2.02, O 2.04, O 2.10, O 2.14, O 2.30, La 2.96", "guest_moves_Å": 2.3, "film's_largest_move_Å": 1.1, "lesser_sites_passed": 3}, {"neighbours_at_the_top_Å": "O 1.89, O 1.96, O 2.04, O 2.67, La 2.94", "neighbours_there_Å": "O 1.99, O 1.99, O 2.02, O 2.08, La 2.91", "guest_moves_Å": 2.6, "film's_largest_move_Å": 0.6, "lesser_sites_passed": 2}, {"top_is": "the highest point of a pull or a band, as no saddle converged", "neighbours_at_the_top_Å": "O 2.01, O 2.19, O 2.20, O 2.36, O 2.52, O 2.63, La 3.01", "neighbours_there_Å": "O 1.92, O 1.98, O 2.05, O 2.17", "guest_moves_Å": 3.0, "film's_largest_move_Å": 1.1, "lesser_sites_passed": 2}, {"neighbours_at_the_top_Å": "O 1.89, O 1.96, O 1.96, La 3.03", "neighbours_there_Å": "O 1.91, O 1.94, O 2.06, O 2.14, La 2.92", "guest_moves_Å": 1.5, "film's_largest_move_Å": 1.2, "lesser_sites_passed": 1}], "film's_bonds_changed_at_the_end": {"broken": {"La–O": 15}, "made": {"La–O": 13}}, "lasting_change_in_the_film_eV": -0.11}}}, "doubts": ["Some of these results are doubtful; see the notes after them."], "notes_on_the_results": {"doubts": ["The search in cell 1 was still finding lower chains or sites near its end."]}, "run_times": ["further relaxations at one charge, in r²SCAN at the searches' cutoff, in our DFT code, 2 runs (111 atoms): 209 s each on one H100.", "a stretch of the search for hops, in r²SCAN at the searches' cutoff, in our DFT code, 9 runs (111 atoms): 850 to 4,238 s each on one H100.", "searches for saddles and their ends with a learned potential, and not DFT, 6 runs (111 atoms): 316 to 627 s each on one shared H100.", "saddles from proposed paths, in r²SCAN at the searches' cutoff, in our DFT code, 3 runs (111 atoms): 446 to 668 s each on one H100.", "bands that could complete a lower chain, in r²SCAN at the searches' cutoff, in our DFT code, 4 runs (111 atoms): 65 to 160 s each on one H100.", "relaxations of the film with the guest taken out, in r²SCAN at the searches' cutoff, in our DFT code, 3 runs (110 atoms): 377 to 878 s each on 4 vCPUs (AMD EPYC 9755).", "single points in r²SCAN, with the search for lower states, in our DFT code, 9 runs (110 to 111 atoms): 142 to 1,514 s each on 8 vCPUs (AMD EPYC 9755).", "single points in r²SCAN, then r²SCAN+rVV10, then PBEsol, with the search for lower states, in our DFT code, 6 runs (111 atoms): 316 to 764 s each on 8 vCPUs (AMD EPYC 9755).", "single points in HSE06, then DD-PBE0, with the search for lower states, in our DFT code, 6 runs (111 atoms): 39 to 70 s each on one H100."]}